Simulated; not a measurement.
{"material": "amorphous Si₀.₈Ta₀.₂O₁.₈N₀.₂ on GaN", "family": "amorphous insulators on GaN and silicon carbide", "design": {"channel": "GaN", "host": "Si", "guest": "Ta", "share": 0.2, "nitrogen": 0.1}, "what": "one cell of amorphous Si₀.₈Ta₀.₂O₁.₈N₀.₂", "formula": "Ta8N8O72Si32", "method": "Quenched from the melt with the learned potential PET-MAD, which also gave the vibrations, and relaxed with its cell in r²SCAN (our DFT code). The gap with vibrations is from one snapshot, so its difference from the gap at rest is noisy. A gap is at Γ. It passes over one filled level for every 20 anions, and up to as many empty ones that are spread over fewer than ten atoms. The optical permittivity is from r²SCAN in VASP.", "check_against_measurements": {"summary": "Barriers for holes were compared with 18 photoemission values from three groups, mostly of simple oxides on GaN. A change of insulator within one group's values was 0.63 eV off, against 1.03 eV for predicting no change, but among the metal oxides alone it was hardly better than predicting no change. Barriers for electrons failed the same check (1.6 eV off, no better than no change), and oxynitrides, the interface's own dipole and the other properties are unchecked.", "properties": {"barrier for holes": {"bar": "missed, with an error in a change of 0.63 eV, where 0.5 was allowed and predicting no change gives 1.03", "least_change_taken_as_resolved": "0.65 eV"}}, "failed": {"barrier for electrons": "an error in a change of 1.63 eV, against a bar of 0.50 and 1.60 for predicting no change"}}, "known_limit": "Against 12 measured cases on GaN and SiC, ten of this method's conduction edges were within about 0.8 eV, as often high as low. MgO's was about 3 eV too low, and that of an oxide of Al and Ti 1.5 eV too high. So a change in the barrier for electrons between insulators was no better than predicting none.", "caveats": ["By our own rule, a cell is partly crystallised if its cations' strongest Bragg peak is over half a perfect crystal's. Glassy ones have 0.15 to 0.4 of it, and some lie between.", "The hybrid's gaps of these glasses can miss those of real films by about 2 eV either way. Silica's is 9.9 eV against a measured 8.9 (Afanas'ev and Stesmans, 2000), and MgO's barriers on GaN are 2.3 eV for holes and 0.1 for electrons, against a measured 1.2 and 2.8 (Supardan and colleagues, 2019)."], "quench_ps": 13.8, "partly_crystallised": false, "density_g_cm3": 3.268, "optical_permittivity_zz": 2.505, "gap_ev": {"r2scan": 4.035, "hse06": 5.128, "dielectric_dependent_pbe0": 7.394, "dielectric_dependent_pbe0_with_vibrations": 7.229}, "cations": {"Si": {"anions_around": 4.0, "median_bond_angstrom": 1.633}, "Ta": {"anions_around": 5.375, "median_bond_angstrom": 1.931}}, "largest_force_left_ev_angstrom": 0.053, "structure_from_learned_potential": {"lattice_angstrom": [[12.226, 0.0, 0.0], [0.0, 12.226, 0.0], [0.0, 0.0, 12.226]], "sites_fractional": [["O", 0.2327, 0.9694, 0.3246], ["O", 0.3752, 0.187, 0.7881], ["O", 0.1576, 0.2811, 0.7367], ["N", 0.7878, 0.5324, 0.0228], ["O", 0.2661, 0.4812, 0.7239], ["Si", 0.8212, 0.807, 0.3964], ["Si", 0.0734, 0.2841, 0.6283], ["O", 0.9049, 0.2979, 0.2222], ["O", 0.635, 0.5004, 0.1916], ["O", 0.9518, 0.8724, 0.7613], ["O", 0.3023, 0.1289, 0.4679], ["O", 0.7419, 0.0953, 0.036], ["Si", 0.5033, 0.6001, 0.5657], ["O", 0.015, 0.3141, 0.0298], ["Si", 0.0065, 0.0671, 0.1218], ["O", 0.8325, 0.0704, 0.673], ["Si", 0.962, 0.5353, 0.6221], ["O", 0.3788, 0.3808, 0.8835], ["O", 0.2739, 0.7284, 0.631], ["Si", 0.0681, 0.6253, 0.1834], ["Si", 0.2203, 0.4422, 0.1743], ["O", 0.9111, 0.0323, 0.2071], ["Si", 0.5142, 0.6579, 0.8088], ["Si", 0.0233, 0.2943, 0.1611], ["Si", 0.7784, 0.4205, 0.9446], ["O", 0.6882, 0.0732, 0.8145], ["O", 0.9916, 0.5829, 0.2825], ["N", 0.6756, 0.2767, 0.1816], ["Si", 0.2903, 0.643, 0.3027], ["O", 0.018, 0.1638, 0.6087], ["O", 0.0821, 0.9633, 0.1057], ["O", 0.8501, 0.7286, 0.105], ["O", 0.2466, 0.8397, 0.0848], ["Ta", 0.6376, 0.9094, 0.8035], ["O", 0.7831, 0.2691, 0.7114], ["Si", 0.1154, 0.8401, 0.0687], ["O", 0.3498, 0.7503, 0.2508], ["O", 0.6334, 0.6057, 0.5465], ["N", 0.5038, 0.3693, 0.3055], ["O", 0.6402, 0.7045, 0.1073], ["Si", 0.4212, 0.4396, 0.3938], ["Si", 0.7592, 0.6286, 0.5268], ["Si", 0.8739, 0.9412, 0.6802], ["Si", 0.4545, 0.055, 0.1774], ["O", 0.4573, 0.9494, 0.2594], ["Ta", 0.3005, 0.3324, 0.754], ["O", 0.3933, 0.6826, 0.8649], ["O", 0.4412, 0.1714, 0.2368], ["O", 0.9594, 0.11, 0.0031], ["O", 0.0757, 0.8176, 0.9479], ["Si", 0.6723, 0.9867, 0.0624], ["O", 0.4718, 0.485, 0.5055], ["Si", 0.3221, 0.7597, 0.5103], ["Si", 0.8901, 0.628, 0.0235], ["Ta", 0.5156, 0.1357, 0.7909], ["O", 0.6002, 0.6061, 0.8936], ["O", 0.9591, 0.2522, 0.8283], ["O", 0.6057, 0.1744, 0.6677], ["O", 0.5544, 0.1966, 0.9236], ["N", 0.8106, 0.2862, 0.9784], ["Si", 0.4234, 0.2998, 0.2132], ["Si", 0.0201, 0.0546, 0.5298], ["O", 0.9775, 0.086, 0.4086], ["Ta", 0.6222, 0.5631, 0.0456], ["O", 0.3233, 0.8945, 0.4975], ["O", 0.3749, 0.5455, 0.3295], ["O", 0.7209, 0.9038, 0.15], ["O", 0.3022, 0.3509, 0.2264], ["O", 0.7522, 0.8872, 0.7025], ["O", 0.6564, 0.9091, 0.9544], ["Ta", 0.3134, 0.8976, 0.2124], ["O", 0.0085, 0.5563, 0.4977], ["N", 0.4645, 0.5971, 0.6964], ["O", 0.8216, 0.9388, 0.3829], ["Si", 0.7863, 0.2673, 0.2728], ["Si", 0.8886, 0.3389, 0.7525], ["O", 0.1024, 0.3887, 0.2022], ["O", 0.2656, 0.4429, 0.0485], ["Si", 0.7405, 0.7722, 0.1643], ["O", 0.7888, 0.1504, 0.3344], ["O", 0.075, 0.7571, 0.1668], ["N", 0.1991, 0.5768, 0.2162], ["O", 0.1564, 0.293, 0.5243], ["O", 0.0183, 0.625, 0.6994], ["Si", 0.875, 0.0487, 0.333], ["Si", 0.6327, 0.3898, 0.2604], ["O", 0.5745, 0.775, 0.7804], ["Ta", 0.0186, 0.7366, 0.8201], ["Si", 0.7336, 0.1474, 0.7118], ["Si", 0.9434, 0.6165, 0.3981], ["Si", 0.2544, 0.0016, 0.4537], ["O", 0.561, 0.051, 0.0993], ["O", 0.4438, 0.7054, 0.5042], ["O", 0.749, 0.7599, 0.295], ["O", 0.1428, 0.0071, 0.5226], ["Si", 0.9382, 0.2332, 0.9579], ["O", 0.006, 0.5793, 0.0752], ["O", 0.1722, 0.6713, 0.8292], ["Si", 0.3917, 0.4184, 0.0098], ["O", 0.468, 0.5216, 0.0386], ["N", 0.9772, 0.3894, 0.6536], ["O", 0.6458, 0.3956, 0.9681], ["O", 0.3511, 0.2898, 0.6156], ["O", 0.3297, 0.3485, 0.4229], ["Si", 0.2841, 0.2579, 0.5041], ["O", 0.8308, 0.5685, 0.6219], ["O", 0.4997, 0.9828, 0.7794], ["O", 0.815, 0.5816, 0.4144], ["O", 0.9487, 0.9501, 0.5708], ["Ta", 0.2952, 0.6337, 0.7522], ["O", 0.0709, 0.1706, 0.1764], ["O", 0.3438, 0.0224, 0.1138], ["Ta", 0.6687, 0.2356, 0.0291], ["O", 0.8367, 0.4372, 0.8253], ["O", 0.943, 0.7515, 0.3973], ["O", 0.2458, 0.6968, 0.4188], ["O", 0.7686, 0.7631, 0.5114], ["O", 0.7346, 0.3671, 0.3472], ["O", 0.4504, 0.3185, 0.0829], ["N", 0.912, 0.6728, 0.897]]}, "structure_after_r2scan": {"lattice_angstrom": [[12.505, 0.426, -0.085], [0.426, 11.67, -0.104], [-0.085, -0.104, 12.588]], "sites_fractional": [["O", 0.2414, 0.9799, 0.3191], ["O", 0.3895, 0.1907, 0.7779], ["O", 0.1618, 0.2825, 0.7358], ["N", 0.7816, 0.5408, 0.0289], ["O", 0.2722, 0.4925, 0.7208], ["Si", 0.8018, 0.8127, 0.3992], ["Si", 0.0766, 0.2841, 0.6317], ["O", 0.8998, 0.3267, 0.2175], ["O", 0.6029, 0.5061, 0.1796], ["O", 0.9564, 0.881, 0.7773], ["O", 0.299, 0.1304, 0.4711], ["O", 0.7247, 0.0908, 0.031], ["Si", 0.508, 0.584, 0.5667], ["O", 0.01, 0.3101, 0.0335], ["Si", 0.0039, 0.0609, 0.1381], ["O", 0.8372, 0.0713, 0.6605], ["Si", 0.9574, 0.5404, 0.6341], ["O", 0.3615, 0.3813, 0.8897], ["O", 0.2772, 0.7406, 0.6278], ["Si", 0.0608, 0.6195, 0.201], ["Si", 0.2224, 0.435, 0.1792], ["O", 0.9158, 0.0179, 0.2195], ["Si", 0.5205, 0.6666, 0.7955], ["Si", 0.0169, 0.3024, 0.1623], ["Si", 0.7805, 0.4271, 0.9468], ["O", 0.7043, 0.0707, 0.8075], ["O", 0.9947, 0.5824, 0.303], ["N", 0.6801, 0.2837, 0.1719], ["Si", 0.2843, 0.6401, 0.3108], ["O", 0.0293, 0.1586, 0.6118], ["O", 0.0974, 0.9618, 0.1248], ["O", 0.8431, 0.7359, 0.1147], ["O", 0.2449, 0.8125, 0.089], ["Ta", 0.6622, 0.8975, 0.7926], ["O", 0.7887, 0.2755, 0.7226], ["Si", 0.1158, 0.8296, 0.0807], ["O", 0.3386, 0.7497, 0.2637], ["O", 0.6354, 0.5889, 0.5478], ["N", 0.5013, 0.3534, 0.3007], ["O", 0.6344, 0.714, 0.1093], ["Si", 0.422, 0.4275, 0.3935], ["Si", 0.7523, 0.6284, 0.5283], ["Si", 0.8873, 0.9384, 0.6805], ["Si", 0.4498, 0.0336, 0.1395], ["O", 0.4569, 0.9233, 0.2191], ["Ta", 0.2985, 0.3362, 0.7536], ["O", 0.403, 0.7181, 0.842], ["O", 0.4611, 0.1524, 0.2049], ["O", 0.9555, 0.0993, 0.0201], ["O", 0.0727, 0.8181, 0.9632], ["Si", 0.6647, 0.9745, 0.0424], ["O", 0.4794, 0.4669, 0.5016], ["Si", 0.3255, 0.7575, 0.5092], ["Si", 0.8868, 0.6287, 0.0368], ["Ta", 0.5313, 0.1422, 0.785], ["O", 0.5956, 0.6234, 0.8943], ["O", 0.9624, 0.2407, 0.8387], ["O", 0.6164, 0.1847, 0.6675], ["O", 0.562, 0.2098, 0.9145], ["N", 0.8108, 0.2842, 0.9784], ["Si", 0.4287, 0.2881, 0.2026], ["Si", 0.0257, 0.0453, 0.5324], ["O", 0.9684, 0.0788, 0.4206], ["Ta", 0.6117, 0.5726, 0.0393], ["O", 0.3334, 0.8943, 0.4894], ["O", 0.3763, 0.5394, 0.3303], ["O", 0.7059, 0.9138, 0.1488], ["O", 0.3043, 0.33, 0.2215], ["O", 0.7732, 0.8771, 0.6923], ["O", 0.6866, 0.8885, 0.9392], ["Ta", 0.3071, 0.8967, 0.2025], ["O", 0.0056, 0.5584, 0.5148], ["N", 0.4717, 0.5874, 0.6954], ["O", 0.8057, 0.9507, 0.3875], ["Si", 0.7875, 0.2874, 0.2633], ["Si", 0.8947, 0.3373, 0.7634], ["O", 0.1063, 0.3859, 0.197], ["O", 0.2686, 0.4521, 0.0606], ["Si", 0.7312, 0.7777, 0.1689], ["O", 0.8, 0.17, 0.3284], ["O", 0.0669, 0.7552, 0.1756], ["N", 0.1939, 0.5718, 0.2315], ["O", 0.1519, 0.3022, 0.5291], ["O", 0.013, 0.6249, 0.7158], ["Si", 0.8729, 0.0507, 0.3385], ["Si", 0.6181, 0.3944, 0.2506], ["O", 0.5949, 0.7674, 0.7522], ["Ta", 0.0193, 0.7364, 0.8374], ["Si", 0.7412, 0.1521, 0.7105], ["Si", 0.9399, 0.6152, 0.4136], ["Si", 0.2568, 0.0028, 0.4465], ["O", 0.5378, 0.0141, 0.0469], ["O", 0.4442, 0.6933, 0.5058], ["O", 0.7396, 0.7642, 0.2955], ["O", 0.1463, 0.9979, 0.5084], ["Si", 0.9382, 0.2246, 0.9647], ["O", 0.9949, 0.5695, 0.0992], ["O", 0.1794, 0.6855, 0.8243], ["Si", 0.3873, 0.427, 0.009], ["O", 0.4602, 0.5346, 0.0182], ["N", 0.9745, 0.3888, 0.6654], ["O", 0.6489, 0.4095, 0.9604], ["O", 0.344, 0.2961, 0.6145], ["O", 0.3248, 0.3486, 0.4214], ["Si", 0.279, 0.2656, 0.5065], ["O", 0.8293, 0.5848, 0.6278], ["O", 0.5255, 0.9822, 0.778], ["O", 0.8181, 0.5742, 0.4249], ["O", 0.9695, 0.9364, 0.5819], ["Ta", 0.3021, 0.6507, 0.7484], ["O", 0.0558, 0.1714, 0.1918], ["O", 0.3275, 0.0227, 0.1014], ["Ta", 0.6704, 0.2455, 0.0224], ["O", 0.8433, 0.4433, 0.8364], ["O", 0.9244, 0.756, 0.4119], ["O", 0.2447, 0.694, 0.4269], ["O", 0.7414, 0.7675, 0.5033], ["O", 0.7216, 0.3888, 0.3331], ["O", 0.4561, 0.3264, 0.0809], ["N", 0.9221, 0.6709, 0.9165]]}, "run_times": ["r²SCAN and HSE06 on the channel's crystal in our DFT code (4 atoms): 11 s on 16 vCPUs (Intel Xeon).", "melt, quench and vibrations of the glass with PET-MAD, 6 runs (120 atoms): 2,368 to 2,620 s each on 4 vCPUs (AMD EPYC).", "r²SCAN relaxation of the glass in our DFT code, 6 runs (120 atoms): 159 to 442 s each on 16 vCPUs (AMD EPYC, Intel Xeon).", "levels of the glass in our DFT code, once with HSE06 and twice with dielectric-dependent PBE0, 6 runs (120 atoms): 275 to 693 s each on 16 vCPUs (AMD EPYC, Intel Xeon).", "melt and quench of the insulator on the channel with PET-MAD, 10 runs (296 atoms): 1,007 to 1,860 s each on 16 vCPUs (AMD EPYC, Intel Xeon).", "r²SCAN relaxation of the stack in our DFT code, 10 runs (386 atoms): 314 to 884 s each on 16 vCPUs (AMD EPYC, Intel Xeon)."]}